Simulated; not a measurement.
{"formula": "NbIrGe", "space_group": "Pnma", "property": "surface energy and work function", "of": {"face": "(1 0 0)", "termination": "Nb, with Ir at 0.77 Å beneath it as cut"}, "method": {"name": "r²SCAN on a slab", "program": "dft", "known_error": "In our r²SCAN tests, work functions were 0.2 eV too low on average and up to 0.7 (37 faces of 16 crystals), and five elements' mean surface energies within 21% of measurement; compounds' are untested."}, "notes": ["The surface stress is rough: in our test on one face of a metal, it went from 0.8 to 1.9 N/m with the mesh and the thickness.", "The cut breaks 20.8 Nb–Ir (2.95 to 3.05 Å), 13.9 Nb–Ge (2.72 Å), 13.9 Nb–Nb (3.29 to 3.42 Å), 6.9 Ir–Ge (2.52 Å) and 6.9 Ir–Ir (2.85 Å) bonds per nm², for the two new faces together.", "The slab is bare and stoichiometric. A learned potential (PET-OMat) chose its cut and starting positions, from which r²SCAN relaxed it. A reconstruction may have been missed, and no other thickness was tried.", "The values leave out spin–orbit coupling.", "The remaining notes are on the crystal's structure and ground state.", "A real form can lie above another if it is made at high pressure or temperature. DFT can also misrank two forms, as r²SCAN puts rutile above anatase, and hcp Co above bcc."], "caution": "Some of these results are doubtful; see the notes after them.", "structure": {"cell": {"a": 6.491, "b": 3.887, "c": 7.41}, "sites": [["Nb", "4c", 0.0255, 0.25, 0.1776], ["Ir", "4c", 0.1434, 0.25, 0.5623], ["Ge", "4c", 0.2608, 0.25, 0.8767]], "relaxed_in": "r²SCAN", "starting_structure": "a measured one from the Crystallography Open Database", "slab": {"atoms": 48, "thickness_A": 13.0, "surface_cell": {"a": 7.41, "b": 7.77, "gamma": 90.0}}}, "values": {"surface_energy_J_per_m2": 2.12, "work_function_eV": 4.31, "tensile_surface_stress_averaged_over_directions_N_per_m": 0.7, "outer_atoms_move_out_from_slab_middle_A": {"Nb": -0.58}}, "ground_state": {"method": "r²SCAN", "program": "dft", "energy_above_hull_meV_per_atom": 138, "magnetic_order": "none"}, "notes_on_the_results": {"notes": ["Relaxing doubles the face's cell.", "It moves Ge atoms by up to 2.1 Å, so the values are of a face that has rearranged, and may no longer end as it was cut.", "The remaining notes are on the crystal's structure and ground state.", "The crystal lies 138 meV per atom above another structure of this formula, one from Alexandria in space group F-43m."]}, "run_times": {"this_property": ["The learned potential PET-OMat, first guess at the structure, which DFT may not use (12 atoms): 11 s on 4 vCPUs (Intel Xeon).", "The learned potential PET-OMat, screening and relaxations of candidate slabs, 3 runs (at most 112 atoms): from 70 s (1 face) to 5.3 min (13 faces) on 16 vCPUs (AMD EPYC), summing to 7.7 min.", "r²SCAN relaxation in a fixed cell, 3 runs (cell with vacuum): from 54 s (24 atoms, 60 k-points, 7 steps) to 2.2 min (60 atoms, 20 k-points, 7 steps) on 16 vCPUs (AMD EPYC), summing to 5.4 min.", "r²SCAN single point, 6 runs: from 20 s (12 atoms, 1,134 k-points) to 1.8 min (60 atoms, 48 k-points, cell with vacuum) on 16 vCPUs (AMD EPYC), summing to 5.0 min.", "Together these used 4.8 vCPU-hours.", "These runs were for 3 cuts of its faces together."]}}